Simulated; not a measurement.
{"formula": "FrLaS2", "space_group": "P6_3/mmc", "property": "spin–orbit splittings at the band edges", "method": {"name": "r²SCAN with spin–orbit coupling", "program": "dft", "known_error": "In our tests on 11 semiconductors with no atom heavier than tellurium, r²SCAN's split-off energies were typically 5% under the measured ones (in Carrier and Wei, arXiv:cond-mat/0403409), while its gaps are usually too narrow, and its spin splittings have had only one test against measurement (Sakano et al., arXiv:1205.3005)."}, "notes": ["The bands, and so the gap, were made self-consistent with spin–orbit coupling, with no atom moved.", "The crystal has an inversion, which with time reversal keeps every level twofold, so no band's spins are split.", "The remaining notes are on the crystal's structure and ground state.", "Nearly all the compounds of Fr from which the hull is built are copies of like elements' compounds, so a missing competing phase is likelier than usual.", "The gap in r²SCAN+rVV10 is typically 20 to 30% too narrow, by our tests."], "values": {"r²SCAN_gap_without_the_coupling_eV": 2.85, "r²SCAN_gap_with_the_coupling_eV": 2.79, "valence_top_at": "Γ", "conduction_bottom_at": "M", "valence_spin_splitting_meV": 0, "valence_spin_splitting_coefficient_α_eV_Å": 0, "conduction_spin_splitting_meV": 0, "conduction_spin_splitting_coefficient_α_eV_Å": 0}, "structure": {"cell": {"a": 4.319, "c": 16.358}, "sites": [["Fr", "2c", "1/3", "2/3", 0.25], ["La", "2a", 0, 0, 0], ["S", "4f", "1/3", "2/3", 0.5926]], "relaxed_in": "r²SCAN+rVV10", "starting_structure": "a guess, made by putting other elements into another crystal's structure, with its cell estimated from like compounds, by learned potentials and a fit to DFT's volumes"}, "ground_state": {"method": "r²SCAN+rVV10", "program": "dft", "energy_above_hull_meV_per_atom": 0, "magnetic_order": "none"}, "notes_on_the_results": {"notes": ["Without the coupling, neither edge is a threefold level that lies clear of the other bands, so no split-off energy is given."]}, "run_times": {"this_property": ["r²SCAN single point, 2 runs (8 atoms): 10 s (54 k-points) and 15 s (243 k-points) on 4 vCPUs (Intel Xeon).", "r²SCAN single point with band energies, 2 runs (8 atoms, 54 k-points): 11 s (bands at 8 k-points) and 24 s (bands at 47 k-points) on 4 vCPUs (Intel Xeon).", "r²SCAN+SOC single point with band energies (8 atoms, 54 k-points, with a search for the band edges over many further k-points): 82 s on 16 vCPUs (Intel Xeon).", "Together these used 26 vCPU-minutes."]}}